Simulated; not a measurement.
{"formula": "VW5Mo6", "space_group": "Immm", "property": "plasma frequency and Fermi velocity", "method": {"name": "r²SCAN", "program": "The DFT code and BoltzTraP2 26.3.1", "known_error": "In our tests on 28 metals, its plasma frequencies missed the measured ones by 13% in the median and were mostly too high, most of all in the magnets Fe and FeSn, at 1.7 and 2.6 times the measured."}, "notes": ["The sums over the Fermi surface are at 300 K, without spin–orbit coupling. The plasma frequency is Drude's, unscreened. All electrons are taken to have one mean free path λ, which isn't calculated. Correlations that make electrons heavier are left out."], "caution": "Some of these results are doubtful; see the notes after them.", "values": {"plasma_frequency_eV": 6.68, "rms_fermi_velocity_1e5_m_per_s": 7.75, "resistivity_times_mean_free_path_1e-16_ohm_m2": 9.18, "lowest_plasma_frequency_eV": 6.61, "highest_plasma_frequency_eV": 6.74, "resistivity_times_mean_free_path_along_best_axis_1e-16_ohm_m2": 9.05, "resistivity_times_mean_free_path_along_worst_axis_1e-16_ohm_m2": 9.36}, "structure": {"cell": {"a": 4.45, "b": 6.286, "c": 13.341}, "sites": [["V", "2a", 0, 0, 0], ["W", "2d", 0.5, 0, 0.5], ["W", "4i", 0, 0, 0.3338], ["W", "4j", 0.5, 0, 0.1661], ["Mo", "4h", 0, 0.2524, 0.5], ["Mo", "8l", 0, 0.2488, 0.1658]], "relaxed_in": "r²SCAN", "starting_structure": "a calculated one from the Alexandria database"}, "ground_state": {"method": "r²SCAN", "program": "dft", "energy_above_hull_meV_per_atom": 0, "magnetic_order": "none"}, "notes_on_the_results": {"notes": ["The plasma frequency is 6.74 eV along a, 6.70 along b and 6.61 along c, with a root mean square of 6.68. On their own k-mesh, these sums have 0.44 states per eV and atom at the Fermi level.", "The resistivity times λ is 9.05 × 10⁻¹⁶ Ω m² along a, 9.14 along b and 9.36 along c, with a harmonic mean of 9.18.", "These figures aren't quite converged: between the two densest k-meshes that were used, the lowest, the middle and the highest plasma frequency differ by 0.40, 0.36 and 0.31 eV, and their root mean square by 5%.", "A check of the slopes at some points suggests that the interpolation makes the plasma frequency about 5% too low."]}, "run_times": {"this_property": ["r²SCAN single point with band energies, 24 runs (12 atoms, 243 k-points): from 11 s (bands at 77 k-points) to 49 s (bands at 978 k-points) on 16 vCPUs, summing to 12 min.", "BoltzTraP2, band interpolation and Boltzmann transport, 4 runs (12 atoms): from 11 s (10 bands, 77 irreducible k-points) to 22 s (11 bands, 1,178 irreducible k-points) on 4 vCPUs (Intel Xeon), summing to 64 s.", "BoltzTraP2, band interpolation and Boltzmann transport, 2 runs (12 atoms, 11 bands): 47 s (3,306 irreducible k-points) and 5.3 min (9,786 irreducible k-points) on 32 vCPUs (Intel Xeon).", "Together these used 6.4 vCPU-hours."]}}